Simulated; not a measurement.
{"formula": "LiBaAgAs2", "space_group": "I-4m2", "property": "Bader charges", "method": {"name": "r²SCAN, with Bader's analysis of the density", "program": "our DFT code", "known_error": "In our tests on over 100 crystals, our DFT code's and VASP's mean charges of an element differed by 0.01 e in the median, and by about 0.3 e at most, in perchlorates, where our DFT code's match a calculation with all the electrons."}, "notes": ["A Bader charge is not an oxidation state: in a salt it's usually smaller, and in an alloy it also counts how the atoms share the space.", "Our own script averages the atoms' charges, and gives any maximum of the density on a bond between two like atoms of a non-metal or metalloid to those atoms.", "Electrons between the atoms, as in an electride, count as an atom's unless the density has a maximum there."], "values": {"mean_charges_e": {"Li": 0.87, "Ba": 1.33, "Ag": -0.14, "As": -1.03}, "mean_basin_volumes_Å3": {"Li": 3.8, "Ba": 26.6, "Ag": 22.5, "As": 30.4}}, "structure": {"cell": {"a": 4.577, "c": 10.862}, "sites": [["Li", "2a", 0, 0, 0], ["Ba", "2c", 0, 0.5, 0.25], ["Ag", "2b", 0, 0, 0.5], ["As", "4f", 0, 0.5, 0.6325]], "relaxed_in": "r²SCAN", "starting_structure": "a calculated one from the Open Quantum Materials Database"}, "ground_state": {"method": "r²SCAN", "program": "our DFT code", "energy_above_hull_meV_per_atom": 0, "magnetic_order": "none"}, "run_times": {"this_property": ["Our DFT code, r²SCAN single point with Bader charges (5 atoms, 864 k-points): 10 s on 4 vCPUs (AMD EPYC)."]}}